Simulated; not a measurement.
{"material": "amorphous Y₀.₈Al₀.₂O₁.₅ on 4H-SiC", "family": "amorphous insulators on GaN and silicon carbide", "design": {"channel": "4H-SiC", "host": "Y", "guest": "Al", "share": 0.2, "nitrogen": 0}, "what": "band alignment of amorphous Y₀.₈Al₀.₂O₁.₅ on 4H-SiC(0001)", "method": "The line-up is the mean of 10 stacks in r²SCAN, and the insulator's edges are the median of 6 vibrating cells in dielectric-dependent PBE0. All were quenched with the learned potential PET-MAD. The channel's edges are HSE06's, with spin–orbit coupling. The code is our DFT code, but for the channel's lattice and spin–orbit shift and the permittivity, which are VASP's. The interfaces are abrupt, with no interlayer. A stack has a gap if r²SCAN gives it over 0.3 eV at its one k-point. The others are averaged in, and the barriers are unsound if they are the majority. The optical permittivity is from r²SCAN in VASP.", "check_against_measurements": {"summary": "Barriers for holes were compared with 18 photoemission values from three groups, mostly of simple oxides on GaN. A change of insulator within one group's values was 0.63 eV off, against 1.03 eV for predicting no change, but among the metal oxides alone it was hardly better than predicting no change. Barriers for electrons failed the same check (1.6 eV off, no better than no change), and oxynitrides, the interface's own dipole and the other properties are unchecked.", "properties": {"barrier for holes": {"bar": "missed, with an error in a change of 0.63 eV, where 0.5 was allowed and predicting no change gives 1.03", "least_change_taken_as_resolved": "0.65 eV"}}, "failed": {"barrier for electrons": "an error in a change of 1.63 eV, against a bar of 0.50 and 1.60 for predicting no change"}}, "known_limit": "Against 12 measured cases on GaN and SiC, ten of this method's conduction edges were within about 0.8 eV, as often high as low. MgO's was about 3 eV too low, and that of an oxide of Al and Ti 1.5 eV too high. So a change in the barrier for electrons between insulators was no better than predicting none.", "caveats": ["By our own rule, a cell is partly crystallised if its cations' strongest Bragg peak is over half a perfect crystal's. Glassy ones have 0.15 to 0.4 of it, and some lie between.", "The hybrid's gaps of these glasses can miss those of real films by about 2 eV either way. Silica's is 9.9 eV against a measured 8.9 (Afanas'ev and Stesmans, 2000), and MgO's barriers on GaN are 2.3 eV for holes and 0.1 for electrons, against a measured 1.2 and 2.8 (Supardan and colleagues, 2019)."], "percent_of_stacks_with_a_gap": 100.0, "channel_gap_ev": 3.137, "values": {"electron_barrier_ev": 0.211, "hole_barrier_ev": 2.746, "insulator_gap_ev": 6.093, "density_g_cm3": 4.629, "optical_permittivity": 3.567}, "standard_errors_of_sampling": {"electron_barrier_ev": 0.123, "hole_barrier_ev": 0.103, "insulator_gap_ev": 0.096, "density_g_cm3": 0.046, "optical_permittivity": 0.025}, "partly_crystallised_but_counted_with_the_rest": {"stacks": "0 of 10", "cells_of_the_glass": "0 of 6"}, "definitions": "The barrier for holes is the channel's valence edge less the insulator's, and that for electrons is the insulator's conduction edge less the channel's. By our own rule, the glass's valence edge passes over one filled level for every 20 anions, which in oxides usually puts it 0.2 to 0.7 eV under the highest, and with nitrogen can put it further. Its conduction edge passes over up to as many empty levels that are spread over fewer than ten atoms.", "run_times": ["r²SCAN and HSE06 on the channel's crystal in our DFT code (8 atoms): 8 s on 16 vCPUs (Intel Xeon).", "melt, quench and vibrations of the glass with PET-MAD, 6 runs (100 atoms): 1,628 to 1,835 s each on 4 vCPUs (AMD EPYC, Intel Xeon).", "r²SCAN relaxation of the glass in our DFT code, 6 runs (100 atoms): 88 to 340 s each on 16 vCPUs (AMD EPYC, Intel Xeon).", "levels of the glass in our DFT code, once with HSE06 and twice with dielectric-dependent PBE0, 6 runs (100 atoms): 212 to 380 s each on 16 vCPUs (AMD EPYC, Intel Xeon).", "melt and quench of the insulator on the channel with PET-MAD, 10 runs (280 atoms): 792 to 1,312 s each on 16 vCPUs (AMD EPYC, Intel Xeon).", "r²SCAN relaxation of the stack in our DFT code, 10 runs (376 atoms): 216 to 580 s each on 16 vCPUs (AMD EPYC, Intel Xeon)."]}